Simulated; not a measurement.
{"formula": "Ni13Pd2", "space_group": "P-1", "property": "magnetic ground state among collinear orders", "method": {"name": "r²SCAN", "program": "dft", "known_error": "On metals of V to Ni other than oxides and halides in our tests, it told rightly whether a magnet has a net moment or is an antiferromagnet in 82 of 96, made strong magnets' net moments 14% too large on average, and gave moments to 13 of 22 that have no magnetic order. Its competing phases and elements may have used any of our builds. Put on one zero, their energies agreed within 0.13 meV per atom in nine of ten, but about one magnetic run in fifty ended in another state."}, "notes": ["The moments are spins alone, and a site's is that within a sphere whose radius is about 0.4 of its atom's shortest bond.", "A label such as Ni1 counts that element's sites, in the structure's order.", "Moments that are too large can reverse the polarisation's sign, as they do in iron.", "In our tests r²SCAN made most magnetic metals' net moments too large, a few by over half. A weak moment can be several times too large, and even a large one may not be real."], "caution": "Some of these results are doubtful; see the notes after them.", "structure": {"cell": {"a": 6.049, "b": 6.072, "c": 6.079, "alpha": 116.64, "beta": 117.03, "gamma": 91.41}, "sites": [["Ni", "1a", 0, 0, 0], ["Ni", "2i", 0.0694, 0.7129, 0.1963], ["Ni", "2i", 0.1174, 0.1511, 0.491], ["Ni", "2i", 0.2749, 0.4239, 0.3622], ["Ni", "2i", 0.3195, 0.1424, 0.9317], ["Ni", "2i", 0.4523, 0.605, 0.1903], ["Ni", "2i", 0.4894, 0.0771, 0.3471], ["Pd", "2i", 0.199, 0.6594, 0.7779]], "relaxed_in": "r²SCAN", "starting_structure": "a calculated one from the Alexandria database"}, "values": {"magnetic_order": "ferromagnetic", "kind_of_order_is_decided_in_this_method": true, "net_moment_μB_per_formula_unit": 10.15, "magnetisation_T": 0.69, "site_moments_μB": {"Ni1": 0.8, "Ni2": 0.83, "Ni3": 0.8, "Ni4": 0.83, "Ni5": 0.83, "Ni6": 0.84, "Ni7": 0.82, "Pd": 0.21}, "spin_polarisation_at_fermi_level_percent": -76, "list_of_orders": [{"order": "parallel spins", "energy_meV_per_magnetic_atom": 0}, {"order": "no moments", "energy_meV_per_magnetic_atom": 124}]}, "ground_state": {"method": "r²SCAN", "program": "dft", "energy_above_hull_meV_per_atom": 108}, "notes_on_the_results": {"notes": ["By their coarse meshes of k-points, the list's energies can be several meV off.", "The polarisation is averaged over about 0.1 eV, and is negative since it favours the minority spin.", "This is the lowest state found from 13 collinear starts. The list's distances and energies, per Ni, are from rougher runs with fewer k-points, on the structure relaxed from parallel spins. With the two compared states relaxed and with the full k-points, the best other state lies 121 meV per Ni higher."]}}